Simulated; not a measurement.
{"material": "amorphous SiO₂/largely crystalline HfO₂ with an oxide layer of 50% Ga and 50% V", "family": "dipole layers between amorphous silica and largely crystalline hafnia", "design": {"dopant": "V", "codopant": "Ga", "share": 50}, "added_cations_1e14_per_cm2": {"Ga": 3.63, "V": 3.63}, "method": "Learned potentials made this structure. NEP89 quenched the two films, and PET-MAD relaxed them, and then, with every mass set to 25 u, melted the middle of the stack at 5000 K, held it at 3200 K for 4.5 ps, cooled it to 1400 K in 9 ps and then to 100 K, and relaxed it. r²SCAN at 500 eV (PAW, Γ point, dipole correction) then relaxed it for up to 12 steps, towards 0.12 eV/Å. Atoms tagged 0 stayed where the potentials put them, and those tagged 2 moved as one body. The undoped stacks' and crystalline oxides' values were calculated beforehand in the DFT code, with the same PAW files. A threshold shift is the vacuum step of a blank, which is the same stack with a layer of HfO₂, less this stack's.", "check_against_measurements": "This method missed its check: for six elements, differences between mean shifts were 0.32 V off, where 0.25 was allowed and predicting no change gives 0.44. That supports a large change's direction, and not its size. The other quantities are unchecked. No measured shift was compared for Ga. No measured shift was compared for V.", "limits": "There is no silicon channel, gate metal or fixed charge, and the layer was put at the interface by hand. The potentials have no explicit long-range electrostatics. PET-MAD's energies favour large dipoles more than r²SCAN's do, so it probably exaggerates differences between layers. The slab's free faces can set its gap. The melt's height is fixed by an assumed volume for each oxide, which the added thickness mostly repeats.", "note": "This is one small glass. Its step scatters from glass to glass by 0.6 to 1.2 V, depending on the layer, so only the mean of many is a prediction. A state's shares are as the DFT code divides it among the atoms, and another division would give other shares.", "zero_of_the_shifts": "The blank only adds HfO₂ to HfO₂, which should shift nothing, yet its vacuum step lies 0.26 ± 0.05 V from that of the stack with no layer, for an unknown cause. So the zero of these shifts is unsure by about that much, and those from the blank were mostly more negative than the measured ones. This layer's mean shift is negative from the blank and positive from the stack with no layer, so the calculation doesn't show which way it moves a threshold.", "threshold_shift_of_all_cells_V": {"mean": -0.063, "standard_error": 0.073, "cells": 124, "mean_from_the_stack_with_no_layer": 0.216}, "r2SCAN": {"vacuum_step_hafnia_less_silica_eV": -2.143, "slab_gap_eV": 2.121, "highest_filled_state_shares": {"Si": 0.03, "O": 0.95, "Hf": 0.0, "Ga": 0.02, "V": 0.01}, "lowest_empty_state_shares": {"Si": 0.0, "O": 0.23, "Hf": 0.02, "Ga": 0.02, "V": 0.73}, "threshold_shift_V": 0.516, "largest_force_left_eV_per_angstrom": 0.057, "dopants": {"Ga": {"effective_coordination_number": 4.04, "oxygen_bond_angstrom": 1.858, "share_of_its_oxygens_on_Si": 0.36, "share_of_its_oxygens_on_Hf": 0.43}, "V": {"effective_coordination_number": 3.96, "oxygen_bond_angstrom": 1.722, "share_of_its_oxygens_on_Si": 0.2, "share_of_its_oxygens_on_Hf": 0.47}}, "Si_O_Si_bridges": 44, "oxygens_on_one_Si": 8, "O_O_bonds": 0}, "structure_from_the_learned_potentials": {"cell_angstrom": [10.5, 10.5, 29.0], "elements": "Si Si O O Si O O Si O Si Si Si O O O O Si Si O O O O Si O O O O O Si O Si O O O O O Si O Si O Si O O O O O O O O O Si O Si Si Si Si O Si O O O O O Si Si O O O O O O Si O O O O O O Hf O O O O O Hf O O Hf O Hf O O Hf O O O Hf Hf O Hf Hf O O Hf O O O O Hf Hf O Hf Hf Hf O O O O Hf O O O O O O O Hf O Hf Hf O O Hf O O O O Hf Hf Hf O Hf O O O O Ga V Ga O O O O O O V O V O O Ga O O O Ga V O O", "tags": "100111101110010111010010101001011010100111000111111010001110000100111010112212212112222221111121121222211212222121211112221111112122212121211122111111111111111111111111", "positions_angstrom": [[9.583, 5.672, 13.878], [10.06, 7.42, 6.185], [2.42, 7.739, 7.324], [3.588, 8.078, 9.626], [8.657, 0.428, 11.923], [0.45, 3.504, 9.128], [6.465, 5.466, 10.122], [6.4, 3.985, 6.732], [3.932, 9.177, 11.929], [1.036, 1.434, 11.863], [5.119, 10.243, 12.273], [7.18, 6.887, 5.879], [9.618, 8.591, 7.237], [3.086, 3.487, 13.648], [2.889, 2.609, 8.248], [0.309, 9.589, 9.634], [10.419, 3.984, 10.534], [7.367, 4.218, 9.58], [6.654, 5.325, 5.789], [0.734, 5.311, 10.926], [2.307, 5.9, 5.528], [6.117, 7.909, 5.148], [5.066, 5.173, 10.947], [0.992, 3.598, 6.722], [4.108, 4.366, 9.895], [8.722, 7.001, 5.319], [9.868, 7.384, 10.315], [6.251, 1.048, 8.295], [8.091, 9.01, 7.602], [8.307, 4.799, 13.455], [3.432, 8.661, 8.174], [1.855, 0.873, 10.55], [0.461, 2.928, 11.63], [0.709, 1.144, 8.169], [6.515, 2.888, 9.999], [4.889, 4.062, 7.301], [0.419, 6.802, 11.404], [2.571, 5.163, 8.002], [4.986, 8.916, 5.773], [1.825, 7.616, 11.53], [1.468, 0.108, 9.136], [8.746, 9.334, 11.589], [0.806, 8.001, 5.281], [0.138, 6.085, 6.946], [6.625, 2.439, 6.15], [4.56, 1.079, 13.035], [8.193, 1.096, 10.489], [10.148, 6.75, 12.818], [10.209, 0.655, 12.274], [8.82, 4.211, 10.323], [3.404, 7.827, 11.194], [2.778, 10.134, 8.166], [9.408, 8.917, 10.158], [1.266, 2.675, 8.056], [3.678, 4.028, 8.368], [6.469, 0.862, 6.671], [5.44, 4.334, 12.259], [3.346, 1.842, 13.808], [0.351, 4.584, 14.1], [7.447, 4.266, 7.931], [7.717, 10.283, 6.614], [4.834, 8.659, 7.38], [3.55, 8.438, 5.087], [6.666, 1.278, 9.89], [1.484, 5.181, 6.776], [7.299, 7.582, 7.364], [1.981, 1.274, 13.168], [8.149, 9.262, 9.175], [7.704, 0.959, 13.101], [5.354, 0.035, 5.746], [4.316, 6.528, 11.477], [2.321, 7.546, 5.709], [0.159, 9.627, 18.283], [7.833, 2.514, 18.318], [3.706, 4.381, 23.862], [6.152, 7.875, 23.91], [7.867, 0.831, 20.204], [6.471, 6.123, 22.098], [7.588, 0.875, 22.378], [5.169, 7.904, 19.986], [3.751, 6.12, 21.902], [10.185, 1.986, 17.974], [2.652, 7.93, 20.218], [9.005, 9.623, 21.901], [7.589, 4.374, 22.384], [8.959, 7.875, 23.859], [3.705, 0.876, 23.853], [2.34, 7.872, 22.38], [6.147, 0.871, 23.903], [1.465, 4.507, 18.274], [5.145, 1.027, 19.708], [7.871, 4.29, 16.732], [9.265, 9.575, 19.799], [8.066, 6.304, 18.201], [8.953, 0.877, 23.854], [4.117, 8.583, 14.786], [1.427, 7.966, 18.509], [10.253, 6.123, 23.487], [10.434, 7.842, 20.058], [2.34, 4.374, 22.384], [5.005, 9.621, 23.481], [6.47, 2.625, 22.096], [1.225, 9.624, 22.1], [6.624, 4.436, 18.527], [3.596, 1.69, 15.401], [6.15, 4.37, 23.913], [2.632, 6.139, 18.411], [8.999, 2.628, 21.902], [5.002, 6.122, 23.489], [2.337, 0.875, 22.382], [3.75, 2.631, 21.903], [9.337, 6.155, 19.82], [7.592, 7.873, 22.383], [3.898, 2.695, 19.72], [1.221, 6.122, 22.093], [10.344, 4.161, 16.794], [5.559, 6.117, 18.316], [7.864, 7.857, 20.197], [9.233, 2.497, 19.855], [8.957, 4.381, 23.859], [3.753, 9.621, 21.897], [1.22, 2.624, 22.092], [2.654, 0.91, 20.274], [5.386, 9.578, 18.171], [2.594, 4.365, 20.194], [10.375, 4.259, 19.622], [1.324, 0.791, 18.692], [7.914, 9.606, 18.27], [10.252, 9.622, 23.489], [4.068, 6.128, 19.815], [0.902, 7.871, 23.909], [0.896, 0.875, 23.911], [5.002, 2.624, 23.488], [5.169, 3.029, 17.829], [0.9, 4.371, 23.91], [7.878, 4.408, 20.18], [3.709, 7.874, 23.852], [4.051, 9.662, 19.77], [10.251, 2.624, 23.486], [6.576, 7.928, 18.452], [6.184, 3.207, 14.742], [6.648, 0.685, 18.335], [6.476, 9.622, 22.09], [8.999, 6.125, 21.901], [10.456, 0.861, 20.196], [6.046, 6.551, 14.058], [6.498, 4.746, 13.646], [3.084, 7.313, 15.456], [7.341, 1.707, 14.674], [6.472, 1.093, 16.262], [9.018, 2.106, 15.427], [5.754, 0.32, 10.868], [5.152, 4.304, 20.014], [2.503, 6.218, 14.108], [2.646, 9.738, 18.343], [9.106, 2.95, 16.859], [1.846, 7.892, 16.466], [5.826, 8.136, 14.606], [0.124, 6.298, 18.066], [2.216, 4.433, 16.142], [5.092, 2.413, 16.095], [2.346, 2.599, 18.313], [6.556, 8.23, 16.104], [9.341, 6.544, 15.217], [9.234, 5.801, 16.803], [2.039, 4.614, 14.503], [4.131, 6.434, 16.253], [6.097, 9.378, 13.315]]}, "structure_after_r2SCAN": {"cell_angstrom": [10.5, 10.5, 29.0], "elements": "Si Si O O Si O O Si O Si Si Si O O O O Si Si O O O O Si O O O O O Si O Si O O O O O Si O Si O Si O O O O O O O O O Si O Si Si Si Si O Si O O O O O Si Si O O O O O O Si O O O O O O Hf O O O O O Hf O O Hf O Hf O O Hf O O O Hf Hf O Hf Hf O O Hf O O O O Hf Hf O Hf Hf Hf O O O O Hf O O O O O O O Hf O Hf Hf O O Hf O O O O Hf Hf Hf O Hf O O O O Ga V Ga O O O O O O V O V O O Ga O O O Ga V O O", "tags": "100111101110010111010010101001011010100111000111111010001110000100111010112212212112222221111121121222211212222121211112221111112122212121211122111111111111111111111111", "positions_angstrom": [[9.62, 5.743, 13.782], [10.06, 7.42, 6.185], [2.42, 7.739, 7.324], [3.649, 8.062, 9.604], [8.687, 0.414, 11.869], [0.459, 3.503, 9.132], [6.47, 5.471, 10.1], [6.4, 3.985, 6.732], [3.956, 9.178, 11.903], [1.048, 1.427, 11.845], [5.139, 10.25, 12.225], [7.18, 6.887, 5.879], [9.618, 8.591, 7.237], [3.101, 3.492, 13.537], [2.889, 2.609, 8.248], [0.319, 9.599, 9.626], [10.422, 3.981, 10.533], [7.379, 4.222, 9.573], [6.654, 5.325, 5.789], [0.75, 5.3, 10.93], [2.307, 5.9, 5.528], [6.117, 7.909, 5.148], [5.075, 5.177, 10.923], [0.992, 3.598, 6.722], [4.112, 4.359, 9.892], [8.722, 7.001, 5.319], [9.897, 7.372, 10.232], [6.251, 1.048, 8.295], [8.091, 9.01, 7.602], [8.36, 4.854, 13.351], [3.432, 8.661, 8.174], [1.876, 0.882, 10.536], [0.453, 2.917, 11.627], [0.709, 1.144, 8.169], [6.539, 2.889, 10.005], [4.889, 4.062, 7.301], [0.454, 6.817, 11.328], [2.571, 5.163, 8.002], [4.986, 8.916, 5.773], [1.852, 7.632, 11.457], [1.478, 0.115, 9.13], [8.766, 9.316, 11.561], [0.806, 8.001, 5.281], [0.138, 6.085, 6.946], [6.625, 2.439, 6.15], [4.576, 1.08, 12.99], [8.228, 1.085, 10.436], [10.183, 6.829, 12.741], [10.236, 0.62, 12.236], [8.828, 4.224, 10.318], [3.436, 7.828, 11.165], [2.778, 10.134, 8.166], [9.425, 8.908, 10.125], [1.266, 2.675, 8.056], [3.678, 4.028, 8.368], [6.469, 0.862, 6.671], [5.46, 4.337, 12.23], [3.362, 1.853, 13.749], [0.386, 4.652, 14.02], [7.447, 4.266, 7.931], [7.717, 10.283, 6.614], [4.834, 8.659, 7.38], [3.55, 8.438, 5.087], [6.693, 1.284, 9.869], [1.484, 5.181, 6.776], [7.299, 7.582, 7.364], [1.987, 1.264, 13.155], [8.148, 9.255, 9.171], [7.732, 0.98, 13.025], [5.354, 0.035, 5.746], [4.333, 6.528, 11.469], [2.321, 7.546, 5.709], [0.253, 9.706, 18.141], [7.915, 2.609, 18.19], [3.827, 4.471, 23.716], [6.272, 7.965, 23.764], [7.977, 0.917, 20.061], [6.592, 6.214, 21.952], [7.709, 0.966, 22.232], [5.269, 7.993, 19.852], [3.871, 6.21, 21.756], [10.246, 2.046, 17.82], [2.76, 8.022, 20.07], [9.126, 9.713, 21.755], [7.709, 4.465, 22.238], [9.08, 7.966, 23.713], [3.826, 0.966, 23.707], [2.46, 7.963, 22.234], [6.267, 0.961, 23.757], [1.56, 4.591, 18.131], [5.242, 1.12, 19.574], [7.929, 4.356, 16.586], [9.372, 9.661, 19.652], [8.152, 6.369, 18.078], [9.073, 0.968, 23.708], [4.192, 8.637, 14.699], [1.524, 8.051, 18.366], [10.374, 6.213, 23.341], [10.543, 7.925, 19.918], [2.46, 4.465, 22.238], [5.125, 9.711, 23.336], [6.591, 2.716, 21.95], [1.346, 9.714, 21.954], [6.708, 4.518, 18.396], [3.632, 1.734, 15.34], [6.271, 4.46, 23.768], [2.724, 6.22, 18.276], [9.119, 2.719, 21.756], [5.122, 6.212, 23.344], [2.457, 0.965, 22.236], [3.87, 2.721, 21.757], [9.438, 6.242, 19.684], [7.712, 7.963, 22.238], [3.994, 2.781, 19.574], [1.341, 6.213, 21.947], [10.41, 4.243, 16.689], [5.646, 6.203, 18.18], [7.977, 7.941, 20.059], [9.337, 2.587, 19.708], [9.078, 4.471, 23.714], [3.873, 9.711, 21.751], [1.34, 2.714, 21.946], [2.753, 0.99, 20.121], [5.483, 9.666, 18.048], [2.697, 4.452, 20.048], [10.473, 4.343, 19.489], [1.418, 0.875, 18.536], [8.014, 9.692, 18.137], [10.372, 9.713, 23.343], [4.169, 6.215, 19.669], [1.022, 7.961, 23.764], [1.016, 0.965, 23.765], [5.122, 2.714, 23.343], [5.245, 3.112, 17.706], [1.02, 4.461, 23.764], [7.976, 4.498, 20.044], [3.829, 7.964, 23.706], [4.144, 9.751, 19.62], [10.371, 2.714, 23.341], [6.67, 8.011, 18.32], [6.239, 3.25, 14.648], [6.744, 0.766, 18.215], [6.596, 9.712, 21.944], [9.119, 6.216, 21.755], [10.567, 0.953, 20.049], [6.107, 6.587, 13.975], [6.56, 4.781, 13.561], [3.156, 7.348, 15.313], [7.399, 1.758, 14.576], [6.535, 1.149, 16.159], [9.08, 2.174, 15.295], [5.779, 0.323, 10.836], [5.249, 4.389, 19.884], [2.575, 6.245, 13.97], [2.743, 9.82, 18.186], [9.169, 3.031, 16.719], [1.926, 7.927, 16.324], [5.899, 8.166, 14.53], [0.214, 6.388, 17.925], [2.282, 4.496, 16.016], [5.147, 2.465, 15.984], [2.426, 2.686, 18.176], [6.631, 8.274, 16.027], [9.362, 6.617, 15.11], [9.313, 5.873, 16.689], [2.082, 4.652, 14.377], [4.193, 6.456, 16.108], [6.153, 9.402, 13.244]]}, "run_times": ["melt and quench of 2 cells with the learned potential PET-MAD, 64 runs (168 atoms): 2,579 to 6,578 s each on 4 vCPUs (AMD EPYC, Intel Xeon).", "r²SCAN relaxation, 128 runs (168 atoms): 126 to 1,663 s each on 16 vCPUs (AMD EPYC, Intel Xeon).", "HSE06 single point, 4 runs (168 atoms): 616 to 1,709 s each on 16 vCPUs (AMD EPYC, Intel Xeon)."]}